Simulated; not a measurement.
{"formula": "Bi7O5F11", "space_group": "C2", "property": "pair of antisites", "of": {"defect": "F and O on each other's sites", "charge": 0}, "method": {"name": "r²SCAN supercell, relaxed in a fixed cell", "program": "dft", "known_error": "It wasn't checked against measurement; in our tests larger cells changed it by up to 0.52 eV, and may change it by more where the two atoms aren't neighbours or leave their sites."}, "notes": ["Two nearby atoms of unlike elements, from among F and O, were exchanged in a supercell of 69 atoms that repeats every 10.7 Å, and all atoms were relaxed in the fixed cell.", "Only the neutral defect was calculated, though in a crystal with a gap a charged one may cost less.", "An element's sites are numbered in the order in which the structure lists them.", "The values leave out spin–orbit coupling.", "The remaining notes are on the crystal's structure and ground state.", "With spin–orbit coupling a gap in r²SCAN is usually too narrow, so it needn't be nearer the real one than the gap without."], "values": {"energy_to_exchange_two_nearby_atoms_eV": 0.44}, "structure": {"cell": {"a": 13.547, "b": 5.536, "c": 9.178, "beta": 95.73}, "sites": [["Bi", "2a", 0, 0, 0], ["Bi", "4c", 0.0693, 0.6078, 0.7119], ["Bi", "4c", 0.1251, 0.0232, 0.4206], ["Bi", "4c", 0.193, 0.5953, 0.1392], ["O", "2b", 0, 0.8096, 0.5], ["O", "4c", 0.0573, 0.8233, 0.2257], ["O", "4c", 0.107, 0.7295, 0.9499], ["F", "2b", 0, 0.3037, 0.5], ["F", "4c", 0.0578, 0.3321, 0.2169], ["F", "4c", 0.1418, 0.972, 0.6918], ["F", "4c", 0.179, 0.2434, 0.981], ["F", "4c", 0.1894, 0.6587, 0.4643], ["F", "4c", 0.2439, 0.9671, 0.2419]], "relaxed_in": "r²SCAN", "starting_structure": "a measured one from the Crystallography Open Database"}, "ground_state": {"method": "r²SCAN", "program": "dft", "energy_above_hull_meV_per_atom": 0, "magnetic_order": "none"}, "notes_on_the_results": {"notes": ["The cheapest pair is F2–O1 (4.02 Å), whose exchange takes 0.44 eV.", "The mean distance to the atoms that were nearest to each site goes from 2.57 to 2.40 Å with O on F2's site (3 Bi and 1 O, which end at 2.17 to 2.72 Å) and from 2.30 to 2.49 Å with F on O1's site (4 Bi, which end at 2.37 to 2.67 Å). Those atoms are each site's nearest before the swap, and needn't be so afterwards. The distances that shorten by 0.4 Å or more, to under 3.6 Å, are 1 Bi–F from 3.41 to 2.51 Å and 1 F–F from 3.56 to 3.00 Å. One F atom moves by 0.6 Å.", "The crystal's gap in r²SCAN is 4.53 eV, and the swap leaves no level deep in it, and no free electrons or holes. Its filled levels lie up to about 0.2 eV above the valence band.", "A learned potential (PET-OMat) gave DFT its first guesses, and found no other low minimum by pushing the atoms around this pair, leaving aside any in which it goes back. Also relaxed: F2–O1 (3.84 Å), 0.01 eV higher; F4–O1 (5.39 Å), 0.04 eV higher; F4–O3 (2.91 Å), 0.05 eV higher; F4–O1 (6.05 Å), 0.06 eV higher; F6–O1 (4.34 Å), 0.09 eV higher; F6–O1 (4.43 Å), 0.10 eV higher; F4–O1 (5.75 Å), 0.10 eV higher; another F4–O1 (5.75 Å), 0.10 eV higher; F2–O3 (3.39 Å), 0.12 eV higher; F3–O1 (2.63 Å), 0.13 eV higher; F1–O3 (4.85 Å), 0.14 eV higher; F2–O3 (3.41 Å), 0.14 eV higher; and 22 more. The relaxation kept any symmetry that the pair has, which may be all that stops its atoms from going back.", "The remaining notes are on the crystal's structure and ground state.", "Without spin–orbit coupling, a wide gap in r²SCAN of an oxide of Bi is typically within about 10% of the measured edge of absorption."]}, "run_times": {"this_property": ["The learned potential PET-OMat, relaxations of a supercell with an antisite pair (69 atoms, 35 defect positions): 2.3 min on 16 vCPUs (AMD EPYC).", "r²SCAN relaxation in a fixed cell, 35 runs (69 atoms, 8 k-points): from 29 s (6 steps) to 52 s (8 steps) on 16 vCPUs, summing to 23 min.", "r²SCAN single point, 81 runs: from 16 s (23 atoms, 81 k-points) to 63 s (69 atoms, 8 k-points, spin-polarised) on 16 vCPUs, summing to 52 min.", "r²SCAN single point (23 atoms, 24 k-points): 18 s on 4 vCPUs (AMD EPYC).", "Together these used 21 vCPU-hours.", "Its runs, timed or not, include those on the perfect crystal."]}}